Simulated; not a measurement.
{"material": "amorphous SiO₂/largely crystalline HfO₂ with an oxide layer of Te, at 10.9×10¹⁴ cations/cm²", "family": "thinner and thicker dipole layers between amorphous silica and largely crystalline hafnia", "design": {"dopant": "Te", "codopant": null, "share": 50, "cations": 12}, "added_cations_1e14_per_cm2": {"Te": 10.88}, "method": "Learned potentials made this structure. NEP89 quenched the two films, and PET-MAD relaxed them, and then, with every mass set to 25 u, melted the middle of the stack at 5000 K, held it at 3200 K for 4.5 ps, cooled it to 1400 K in 9 ps and then to 100 K, and relaxed it. r²SCAN at 500 eV (PAW, Γ point, dipole correction) then relaxed it for up to 12 steps, towards 0.12 eV/Å. Atoms tagged 0 stayed where the potentials put them, and those tagged 2 moved as one body. The undoped stacks' and crystalline oxides' values were calculated beforehand in the DFT code, with the same PAW files. A threshold shift is the vacuum step of a blank, which is the same stack with a layer of HfO₂, less this stack's. The blank's layer has as many cations as this one. What HSE06 adds to the blank is taken from a blank with eight. No cell was tested for whether bonds still join the silica to the hafnia.", "check_against_measurements": "At this dose the method failed its check. With La, Al and Y, mean shifts from the blank were 0.37 V off, where predicting no shift gives 0.29, though the three came out in the measured order. From the stack with no layer, which wasn't the check's zero, they were 0.20 V off. The measured values were interpolated or scaled from other doses, and the other elements and quantities are unchecked at this one. No measured shift was compared for Te.", "limits": "There is no silicon channel, gate metal or fixed charge, and the layer was put at the interface by hand. The potentials have no explicit long-range electrostatics. PET-MAD's energies favour large dipoles more than r²SCAN's do, so it probably exaggerates differences between layers. The slab's free faces can set its gap. The melt's height is fixed by an assumed volume for each oxide, which the added thickness mostly repeats.", "note": "This is one small glass. Its step scatters from glass to glass by 0.6 to 1.2 V, depending on the layer, so only the mean of many is a prediction. A state's shares are as the DFT code divides it among the atoms, and another division would give other shares.", "zero_of_the_shifts": "The blank only adds HfO₂ to HfO₂, which should shift nothing, yet its vacuum step lies 0.41 ± 0.05 V from that of the stack with no layer, for an unknown cause. So the zero of these shifts is unsure by about that much, and those from the blank were mostly more negative than the measured ones.", "threshold_shift_of_all_cells_V": {"mean": -0.941, "standard_error": 0.08, "cells": 128, "mean_from_the_stack_with_no_layer": -0.531}, "r2SCAN": {"vacuum_step_hafnia_less_silica_eV": -0.475, "slab_gap_eV": 3.275, "highest_filled_state_shares": {"O": 0.79, "Si": 0.0, "Hf": 0.02, "Te": 0.19}, "lowest_empty_state_shares": {"O": 0.45, "Si": 0.04, "Hf": 0.0, "Te": 0.51}, "threshold_shift_V": -1.612, "largest_force_left_eV_per_angstrom": 0.208, "dopants": {"Te": {"effective_coordination_number": 3.36, "oxygen_bond_angstrom": 1.925, "share_of_its_oxygens_on_Si": 0.4, "share_of_its_oxygens_on_Hf": 0.26}}, "Si_O_Si_bridges": 41, "oxygens_on_one_Si": 14, "O_O_bonds": 0}, "structure_from_the_learned_potentials": {"cell_angstrom": [10.5, 10.5, 32.0], "elements": "O O Si O Si O O O O O Si Si O O O O O O O Si O O Si O O O O O Si O O O O Si O Si O Si O O Si O O O Si O O O Si O Si Si Si Si Si O O O O O O O O O Si Si Si Si O Si O Si O O O Hf O O O O O O O Hf Hf O O O O O Hf Hf O O O O O O Hf Hf O O Hf O Hf O O Hf Hf O Hf Hf O O Hf O Hf O O Hf O O O O O O Hf O Hf O O Hf O O O Hf O Hf Hf O O Hf Hf O O O O Te Te O O O Te Te O O O O O O Te O Te O O Te O O O O O O Te O O O Te Te Te Te", "tags": "111011001000011111000100110010101011101010011011010000000011000001111111212212121112222111212211112111111221122112221222212122221122111211222112111111111111111111111111111111111111", "positions_angstrom": [[0.724, 2.708, 12.223], [10.472, 4.733, 9.86], [2.436, 0.293, 9.525], [2.556, 7.418, 8.822], [0.472, 1.505, 11.165], [7.962, 9.694, 12.985], [2.048, 0.667, 7.995], [3.734, 3.728, 6.062], [1.509, 9.55, 9.949], [0.396, 8.59, 7.778], [4.088, 7.032, 8.472], [5.14, 9.681, 6.943], [4.251, 5.845, 7.384], [4.786, 1.512, 14.629], [10.432, 0.212, 11.935], [2.436, 7.999, 13.745], [0.29, 7.327, 10.112], [0.355, 5.841, 12.38], [7.866, 5.01, 7.673], [4.957, 4.532, 6.746], [5.914, 10.472, 8.144], [8.305, 10.447, 9.318], [1.022, 4.642, 8.635], [4.654, 8.32, 7.682], [9.982, 1.902, 9.94], [6.223, 9.204, 10.35], [7.579, 8.41, 7.973], [7.849, 2.363, 8.412], [7.621, 2.606, 12.45], [9.134, 9.117, 5.901], [8.462, 1.898, 13.655], [1.551, 3.405, 7.724], [6.971, 4.411, 10.025], [1.189, 8.236, 9.126], [5.161, 0.636, 12.094], [10.247, 6.025, 10.898], [4.232, 8.767, 12.023], [7.139, 3.821, 8.492], [6.18, 5.773, 12.197], [9.204, 5.132, 5.53], [1.929, 2.631, 13.306], [6.347, 9.361, 5.867], [3.873, 10.435, 6.27], [2.511, 4.84, 9.414], [4.918, 9.871, 11.087], [7.524, 7.031, 5.786], [6.651, 5.436, 14.816], [1.954, 1.473, 10.486], [2.306, 0.413, 6.412], [3.955, 10.409, 9.876], [7.704, 5.474, 6.124], [7.001, 9.549, 8.968], [0.225, 5.644, 5.917], [2.143, 3.384, 6.182], [7.676, 8.526, 6.348], [5.615, 3.677, 7.963], [6.231, 4.824, 5.718], [2.024, 1.841, 5.678], [4.758, 6.475, 9.853], [8.242, 4.085, 12.274], [0.423, 7.21, 5.461], [0.58, 5.734, 7.511], [1.295, 9.807, 5.746], [1.266, 4.502, 5.353], [0.193, 8.676, 6.186], [5.547, 6.003, 13.732], [7.483, 5.199, 11.368], [8.447, 1.5, 9.685], [8.626, 6.274, 11.014], [0.831, 0.541, 15.223], [1.414, 8.228, 17.777], [4.83, 1.885, 13.061], [9.185, 6.835, 24.813], [4.703, 0.101, 16.869], [7.435, 9.588, 26.586], [5.688, 8.299, 26.207], [3.988, 0.2, 22.991], [2.19, 4.315, 24.623], [5.753, 7.906, 20.789], [3.939, 1.905, 26.645], [9.092, 5.222, 21.008], [8.957, 7.243, 14.459], [7.08, 7.807, 16.568], [9.191, 3.056, 26.211], [0.437, 0.471, 25.112], [5.693, 4.307, 24.626], [0.441, 1.905, 26.64], [0.557, 2.947, 22.753], [0.368, 0.168, 22.938], [3.225, 2.635, 16.66], [9.186, 8.3, 26.205], [9.187, 9.2, 22.432], [3.932, 9.589, 26.581], [7.436, 7.147, 26.633], [3.858, 2.929, 22.634], [3.634, 8.313, 16.188], [3.993, 5.456, 22.983], [5.713, 2.668, 20.953], [7.437, 5.716, 25.106], [7.343, 1.512, 21.239], [7.501, 0.152, 22.85], [2.092, 2.841, 20.733], [5.69, 9.298, 22.423], [0.347, 5.452, 22.952], [2.206, 9.464, 22.564], [3.934, 7.149, 26.632], [3.937, 4.344, 26.578], [2.194, 4.158, 22.506], [0.486, 1.495, 21.256], [0.433, 9.59, 26.577], [3.935, 5.718, 25.106], [7.437, 6.605, 21.229], [7.416, 5.428, 22.968], [7.441, 1.903, 26.647], [3.938, 0.471, 25.119], [0.439, 4.346, 26.574], [4.069, 6.587, 21.135], [5.691, 9.558, 24.628], [2.188, 6.838, 24.809], [5.691, 3.053, 26.213], [2.19, 1.585, 24.824], [7.374, 2.9, 22.819], [5.687, 6.832, 24.816], [0.691, 8.18, 22.235], [2.184, 9.561, 24.623], [9.189, 4.31, 24.623], [2.19, 3.057, 26.209], [5.69, 1.582, 24.831], [4.003, 1.484, 21.182], [10.404, 9.873, 14.637], [9.188, 1.586, 24.827], [7.439, 0.468, 25.12], [2.249, 0.229, 21.037], [7.403, 8.141, 22.694], [10.355, 1.72, 15.85], [2.186, 8.301, 26.202], [3.795, 8.198, 22.345], [5.674, 4.032, 22.526], [0.436, 5.72, 25.101], [7.442, 4.344, 26.581], [9.181, 9.561, 24.626], [9.166, 3.945, 22.57], [0.221, 6.461, 21.119], [0.438, 7.15, 26.628], [5.416, 7.581, 14.105], [9.186, 2.444, 21.211], [1.774, 3.975, 14.151], [2.131, 6.366, 18.07], [4.039, 8.895, 14.033], [7.593, 1.038, 16.22], [9.137, 7.754, 20.971], [6.073, 2.9, 12.852], [9.661, 9.163, 12.955], [3.882, 4.981, 10.7], [7.296, 6.527, 19.078], [4.099, 5.319, 13.86], [3.209, 4.595, 18.787], [5.672, 5.37, 21.017], [3.427, 2.593, 12.623], [3.829, 1.784, 19.092], [8.588, 2.367, 15.517], [7.805, 1.474, 19.184], [4.969, 1.886, 16.542], [1.794, 1.24, 14.126], [7.65, 1.786, 11.07], [2.919, 9.456, 17.505], [7.582, 9.296, 18.99], [1.776, 0.056, 16.427], [3.411, 7.186, 19.239], [0.225, 1.327, 19.218], [2.767, 6.046, 11.76], [5.62, 0.17, 20.984], [2.03, 5.892, 13.611], [2.199, 5.724, 21.207], [9.278, 10.426, 20.793], [0.621, 6.07, 19.14], [6.36, 8.021, 18.465], [2.394, 2.907, 18.566], [9.145, 0.228, 18.806], [8.084, 6.39, 15.799]]}, "structure_after_r2SCAN": {"cell_angstrom": [10.5, 10.5, 32.0], "elements": "O O Si O Si O O O O O Si Si O O O O O O O Si O O Si O O O O O Si O O O O Si O Si O Si O O Si O O O Si O O O Si O Si Si Si Si Si O O O O O O O O O Si Si Si Si O Si O Si O O O Hf O O O O O O O Hf Hf O O O O O Hf Hf O O O O O O Hf Hf O O Hf O Hf O O Hf Hf O Hf Hf O O Hf O Hf O O Hf O O O O O O Hf O Hf O O Hf O O O Hf O Hf Hf O O Hf Hf O O O O Te Te O O O Te Te O O O O O O Te O Te O O Te O O O O O O Te O O O Te Te Te Te", "tags": "111011001000011111000100110010101011101010011011010000000011000001111111212212121112222111212211112111111221122112221222212122221122111211222112111111111111111111111111111111111111", "positions_angstrom": [[0.683, 2.71, 12.203], [10.502, 4.742, 9.88], [2.43, 0.306, 9.524], [2.556, 7.418, 8.822], [0.434, 1.528, 11.129], [7.8, 9.805, 12.744], [2.048, 0.667, 7.995], [3.734, 3.728, 6.062], [1.529, 9.547, 9.945], [0.396, 8.59, 7.778], [4.088, 7.032, 8.472], [5.14, 9.681, 6.943], [4.251, 5.845, 7.384], [4.868, 1.447, 14.617], [10.335, 0.234, 11.839], [2.215, 7.911, 13.28], [0.289, 7.329, 10.11], [0.268, 5.861, 12.418], [7.866, 5.01, 7.673], [4.957, 4.532, 6.746], [5.914, 10.472, 8.144], [8.297, 10.452, 9.325], [1.022, 4.642, 8.635], [4.654, 8.32, 7.682], [9.974, 1.946, 9.884], [6.197, 9.182, 10.317], [7.579, 8.41, 7.973], [7.849, 2.363, 8.412], [7.545, 2.629, 12.44], [9.134, 9.117, 5.901], [8.325, 1.912, 13.671], [1.551, 3.405, 7.724], [6.965, 4.414, 10.011], [1.189, 8.236, 9.126], [5.135, 0.579, 12.09], [10.233, 6.037, 10.904], [4.117, 8.732, 11.834], [7.139, 3.821, 8.492], [6.145, 5.818, 12.123], [9.204, 5.132, 5.53], [1.883, 2.576, 13.297], [6.347, 9.361, 5.867], [3.873, 10.435, 6.27], [2.543, 4.828, 9.336], [4.893, 9.872, 11.028], [7.524, 7.031, 5.786], [6.553, 5.528, 14.731], [1.925, 1.483, 10.471], [2.306, 0.413, 6.412], [3.969, 10.485, 9.822], [7.704, 5.474, 6.124], [7.001, 9.549, 8.968], [0.225, 5.644, 5.917], [2.143, 3.384, 6.182], [7.676, 8.526, 6.348], [5.615, 3.677, 7.963], [6.231, 4.824, 5.718], [2.024, 1.841, 5.678], [4.719, 6.445, 9.856], [8.179, 4.108, 12.29], [0.423, 7.21, 5.461], [0.58, 5.734, 7.511], [1.295, 9.807, 5.746], [1.266, 4.502, 5.353], [0.193, 8.676, 6.186], [5.463, 6.076, 13.628], [7.46, 5.217, 11.349], [8.441, 1.51, 9.685], [8.609, 6.279, 10.977], [0.646, 0.497, 15.066], [0.946, 7.816, 17.186], [4.798, 1.829, 13.06], [8.522, 6.196, 24.295], [4.258, -0.3, 16.54], [6.773, 8.949, 26.068], [5.025, 7.66, 25.688], [3.303, -0.413, 22.478], [1.527, 3.676, 24.105], [5.086, 7.307, 20.24], [3.277, 1.266, 26.127], [8.454, 4.619, 20.476], [8.719, 7.394, 14.24], [6.924, 7.813, 16.411], [8.529, 2.418, 25.693], [-0.226, -0.168, 24.594], [5.031, 3.668, 24.108], [-0.222, 1.266, 26.122], [-0.088, 2.331, 22.197], [-0.269, -0.442, 22.427], [2.953, 2.368, 16.323], [8.523, 7.661, 25.687], [8.536, 8.607, 21.917], [3.27, 8.951, 26.062], [6.774, 6.509, 26.115], [3.185, 2.318, 22.156], [3.185, 8.004, 15.743], [3.335, 4.845, 22.451], [5.037, 2.072, 20.462], [6.774, 5.077, 24.588], [6.658, 0.902, 20.752], [6.848, -0.482, 22.317], [1.476, 2.256, 20.182], [5.021, 8.679, 21.909], [-0.312, 4.829, 22.436], [1.539, 8.866, 22.046], [3.272, 6.511, 26.114], [3.274, 3.706, 26.06], [1.528, 3.553, 21.991], [-0.185, 0.891, 20.702], [-0.23, 8.952, 26.059], [3.273, 5.08, 24.588], [6.797, 5.996, 20.716], [6.768, 4.804, 22.441], [6.779, 1.264, 26.129], [3.275, -0.168, 24.6], [-0.224, 3.707, 26.056], [3.406, 5.968, 20.611], [5.028, 8.919, 24.11], [1.525, 6.199, 24.29], [5.029, 2.415, 25.695], [1.527, 0.947, 24.306], [6.7, 2.285, 22.321], [5.024, 6.193, 24.298], [0.053, 7.563, 21.73], [1.522, 8.922, 24.104], [8.527, 3.672, 24.105], [1.528, 2.418, 25.691], [5.028, 0.944, 24.313], [3.327, 0.888, 20.717], [10.128, 9.913, 14.483], [8.525, 0.947, 24.309], [6.776, -0.17, 24.601], [1.587, -0.365, 20.499], [6.722, 7.522, 22.165], [10.315, 1.817, 15.625], [1.524, 7.663, 25.684], [3.134, 7.592, 21.801], [5.017, 3.431, 22.013], [-0.226, 5.082, 24.583], [6.779, 3.705, 26.063], [8.519, 8.922, 24.108], [8.501, 3.335, 22.049], [-0.43, 5.875, 20.624], [-0.225, 6.511, 26.11], [5.255, 7.661, 13.934], [8.504, 1.825, 20.732], [1.744, 3.929, 14.133], [1.525, 5.94, 17.572], [3.755, 8.832, 13.792], [7.719, 0.682, 16.118], [8.492, 7.151, 20.499], [5.98, 2.901, 12.765], [9.461, 9.197, 12.789], [3.851, 4.927, 10.666], [6.694, 6.043, 18.558], [4.035, 5.356, 13.716], [2.58, 4.157, 18.406], [5.024, 4.779, 20.497], [3.385, 2.515, 12.635], [3.248, 1.276, 18.596], [8.453, 2.222, 15.55], [7.12, 0.881, 18.73], [4.623, 1.504, 16.566], [1.716, 1.119, 14.017], [7.643, 1.816, 11.055], [2.506, 9.018, 17.175], [6.912, 8.809, 18.963], [1.447, -0.133, 16.32], [2.775, 6.715, 18.761], [-0.518, 0.841, 18.657], [2.578, 5.792, 11.698], [4.914, -0.428, 20.498], [1.941, 5.857, 13.585], [1.53, 5.13, 20.695], [8.775, 9.834, 20.29], [-0.013, 5.737, 18.601], [5.797, 7.617, 18.115], [1.843, 2.464, 18.082], [8.468, -0.339, 18.306], [7.999, 6.487, 15.625]]}, "run_times": ["melt and quench of 2 cells with the learned potential PET-MAD, 64 runs (180 atoms): 2,871 to 10,060 s each on 4 vCPUs (AMD EPYC, Intel Xeon).", "r²SCAN relaxation, 128 runs (180 atoms): 181 to 1,734 s each on 16 vCPUs (AMD EPYC, Intel Xeon).", "HSE06 single point, 4 runs (180 atoms): 1,315 to 2,470 s each on 16 vCPUs (Intel Xeon)."]}